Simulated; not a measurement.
{"material": "amorphous Si₅₈Al₂₄Sr₁₁B₇ oxide", "nominal_atomic_percent": {"Al": 8.78, "B": 2.56, "O": 63.44, "Si": 21.21, "Sr": 4.02}, "how_its_cells_were_made": "The learned potential PET-MAD-S 1.6 cooled 6 melts of about 99 atoms (starting temperature 4100 to 4400 K) at 110 to 120 K/ps, with its pressure corrected to DFT's, to 45% of their starting temperature, and then to 300 K in a few ps. VASP, in r²SCAN+rVV10 without spin, then relaxed each glass's atoms and volume at 0 K. Springs kept the hot anions from pairing. So fast a quench leaves more disorder than a real glass has, and the composition may really crystallise or unmix.", "cell": "Number 3 of 6. One cell's values scatter about the glass's.", "atoms_in_the_cell": {"Al": 9, "B": 3, "O": 64, "Si": 21, "Sr": 4}, "structure": {"method": "A learned potential's quench, last relaxed in r²SCAN+rVV10 by our DFT code.", "cubic_cell_side_angstrom": 11.214, "positions_angstrom": {"Al": [[8.11, 10.65, 5.42], [5.44, 3.64, 6.12], [0.03, 1.09, 9.95], [6.84, 10.64, 1.04], [2.42, 8.06, 9.65], [6.2, 4.67, 3.52], [9.71, 1.65, 4.21], [10.72, 7.61, 2.42], [0.76, 3.42, 0.56]], "B": [[8.13, 2.49, 5.64], [9.46, 9.27, 3.34], [7.82, 9.21, 6.94]], "O": [[4.65, 9.95, 4.06], [3.36, 9.01, 10.81], [10.25, 6.04, 9.67], [6.8, 9.86, 6.31], [10.64, 7.25, 0.77], [4.82, 4.88, 2.44], [2.11, 10.47, 4.72], [6.61, 3.02, 3.12], [0.68, 1.67, 8.39], [7.7, 7.9, 7.4], [8.0, 3.28, 0.92], [10.43, 7.23, 6.89], [3.9, 10.73, 6.56], [1.98, 4.55, 4.21], [5.76, 5.07, 5.16], [2.56, 5.98, 1.95], [0.48, 4.19, 2.11], [8.43, 1.11, 5.41], [6.98, 2.83, 6.18], [3.61, 0.28, 0.72], [2.25, 1.87, 4.02], [1.26, 0.16, 10.83], [4.83, 6.55, 0.49], [4.44, 7.58, 2.84], [6.24, 3.49, 10.24], [8.97, 7.89, 3.1], [2.17, 2.35, 0.95], [8.64, 10.17, 3.86], [2.07, 4.06, 8.34], [10.74, 4.05, 7.87], [1.47, 0.12, 2.3], [10.87, 2.42, 10.96], [3.89, 3.11, 5.52], [1.21, 3.11, 6.15], [1.37, 4.74, 10.81], [8.96, 1.66, 2.69], [6.25, 9.41, 2.07], [9.07, 9.74, 6.65], [10.75, 9.29, 2.96], [0.71, 8.09, 9.8], [6.61, 1.1, 1.45], [8.75, 3.9, 9.68], [8.63, 5.48, 7.64], [9.22, 3.18, 5.11], [6.54, 7.99, 4.28], [0.37, 6.44, 3.4], [6.62, 8.05, 10.39], [8.52, 6.57, 5.29], [7.36, 5.65, 0.0], [7.44, 5.78, 3.02], [5.67, 5.92, 9.29], [2.86, 6.42, 9.29], [2.54, 9.11, 8.21], [3.85, 4.15, 10.17], [8.38, 10.36, 0.32], [9.46, 8.52, 9.91], [7.62, 10.1, 9.07], [5.16, 9.15, 8.43], [3.79, 11.17, 9.24], [5.65, 10.38, 10.79], [11.15, 0.77, 4.44], [3.5, 8.27, 5.7], [5.08, 4.01, 7.76], [10.08, 11.04, 9.48]], "Si": [[3.81, 10.08, 8.02], [2.41, 3.14, 5.0], [3.94, 10.49, 10.72], [8.96, 10.06, 10.08], [7.66, 4.09, 10.83], [6.11, 6.57, 10.72], [1.39, 5.27, 2.84], [7.8, 7.03, 3.91], [6.28, 9.38, 9.58], [0.9, 3.12, 7.77], [5.45, 8.78, 3.28], [1.41, 0.47, 3.88], [4.16, 6.27, 1.95], [5.21, 4.34, 9.28], [3.51, 9.78, 5.24], [1.99, 0.74, 0.91], [9.65, 4.87, 8.76], [2.45, 4.91, 9.68], [10.59, 7.44, 10.41], [8.89, 6.89, 6.87], [7.6, 2.23, 2.1]], "Sr": [[10.8, 5.08, 5.44], [5.22, 7.0, 6.64], [4.59, 2.73, 1.12], [0.08, 9.39, 7.66]]}}, "density": {"method": "The volume that VASP's r²SCAN+rVV10 gave after the learned potential's quench.", "known_error": "It was 4% from the measured density (root mean square) in 45 oxide glasses and dense films.", "g_per_cm3": 2.64}, "thermal_conductivity": {"method": "Calculated by the harmonic theory of Allen and Feldman, in r²SCAN+rVV10 without spin, by our plane-wave PAW DFT code. That relaxed the cell's atoms again at its volume, to 0.003 eV/Å, and found its force constants by perturbation theory, at 500 eV and Γ. They were interpolated to 4×4×4 wavevectors, with the long-ranged forces of the Born charges. A mode's diffusivity sums its couplings to the others by the heat flux, and we gave that sum's delta function a Gaussian's standard deviation of 1.4 meV, which is four spacings of the lower half of the modes. The modes have Bose–Einstein statistics, and the structure is frozen at every temperature. Anharmonicity, the long free paths of sound waves, any electrons' heat and a film's interfaces are left out.", "known_error": "It usually reads low, and it failed its check on films. For about 55 bulk oxide glasses at room temperature, it gave a median 0.8 of the measured value, and 0.65 to 1.1 for eight in ten. About a quarter of those were measured as diffusivities, which we multiplied by our own heat capacities. For 19 oxide and nitride films the median was 0.8 too, but that range was 0.5 to 1.6, and it predicted the changes between one laboratory's films no better than assuming none. In–Zn and In–Ga–Zn oxides read 0.45 to 0.75, and no oxide of Hf or Zr could be checked. Other temperatures are nearly unchecked, and the cold values can be much lower still, as Si₃N₄'s was at 100 K.", "at_300_k_w_per_m_k": 0.877, "along_x_y_and_z_at_300_k_w_per_m_k": [0.896, 0.873, 0.862], "by_temperature_w_per_m_k": {"100 K": 0.438, "150 K": 0.608, "200 K": 0.727, "250 K": 0.813, "300 K": 0.877, "400 K": 0.964, "500 K": 1.02, "600 K": 1.05}}, "dielectric_response": {"method": "Perturbation theory in r²SCAN+rVV10 by our DFT code, on a shifted 2×2×2 mesh, with the ions' part from the harmonic modes at Γ. One soft mode can dominate that part in a cell.", "known_error": "These weren't themselves checked against measurements. In 356 oxide cells both constants were a median 2% above those of a method in VASP, whose static constant erred by about 25% against measured oxides. That one was 1.6 to 1.8 times too high for five of nine films with much La or Zr, and only 0.4 to 0.6 of the four highest measured constants, those of Nb₂O₅, SrTa₂O₆, LaLuO₃ and a bismuth borate.", "electronic_dielectric_constant": 2.35, "static_dielectric_constant": 5.56, "mean_born_charges_e": {"Al": 2.63, "B": 1.99, "O": -1.65, "Si": 3.15, "Sr": 2.41}}, "run_times": ["r²SCAN+rVV10 relaxation, perturbation theory with a field and Allen–Feldman sums in our DFT code (101 atoms): 402 s on 16 vCPUs (AMD EPYC)."]}